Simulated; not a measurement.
{"formula": "ThGe2", "space_group": "Cmmm", "property": "relaxed structure and formation energy", "method": {"name": "r²SCAN", "program": "our DFT code", "known_error": "On alloys and other crystals with few anions or none in our tests, it missed measured formation enthalpies by 0.05 eV per atom and volumes by 1.5% on average. Its competing phases and elements may have used one too. Put on one zero, their energies agreed within 0.13 meV per atom in nine of ten, but about one magnetic run in fifty ended in another state."}, "notes": ["A learned potential took the relaxation's first steps, and DFT finished it. No distortion of lower symmetry was looked for, except any that an order of spins or orbitals brings, so the crystal may be unstable against one.", "The values with spin–orbit coupling rest on a further run, with no atom moved. All the others leave it out. In our tests on ThN and ThTe, the coupling raised the formation energy by 0.01 eV per atom in our DFT code, but by 0.06 and 0.03 in VASP.", "The hull is built from a list of measured and predicted phases of these elements, in the same method. Most of those were relaxed by a learned potential and then loosely by DFT, which in a few left the potential's cell as it was.", "In our tests the cohesive energies of Th to Cm missed by up to 1 eV per atom.", "The states at the Fermi level are averaged over about 0.1 eV.", "A label such as Ge1 counts that element's sites, in the structure's order.", "The formation energy is relative to fcc Th and diamond Ge.", "Thorium has no stable isotope, so this crystal is radioactive."], "values": {"formation_energy_eV_per_atom": -0.673, "energy_above_hull_meV_per_atom": 0, "cohesive_energy_eV_per_atom": 5.24, "band_gap_eV": 0.0, "states_at_fermi_level_per_eV_per_atom": 0.32, "unenhanced_sommerfeld_coefficient_mJ_per_K2_per_mol_of_atoms": 0.75, "density_g_per_cm3": 8.88, "volume_Å3_per_atom": 23.51, "magnetic_order": "none", "formation_energy_with_spin_orbit_eV_per_atom": -0.674, "band_gap_with_spin_orbit_eV": 0.0, "states_at_fermi_level_with_spin_orbit_per_eV_per_atom": 0.31, "dimensions_of_bonding": 3, "is_polar": false, "nearest_neighbours_Å": {"Ge–Ge": 2.55, "Th–Ge": 3.06}, "neighbours": {"Th": "10 Ge at 3.06 to 3.41 Å", "Ge1": "4 Ge at 2.89 Å and 4 Th at 3.06 Å", "Ge2": "4 Ge at 2.89 Å and 4 Th at 3.11 Å", "Ge3": "2 Ge at 2.55 Å (104° apart) and 6 Th (4 at 3.10 and 2 at 3.41 Å)"}, "lowest_mixture_of_other_formulas": [{"formula": "Th3Ge5", "space_group": "Fdd2", "share_of_atoms": 0.889, "formation_energy_eV_per_atom": -0.7, "structure_is_by_analogy": true}, {"formula": "Ge", "share_of_atoms": 0.111}], "energy_above_that_mixture_meV_per_atom": -50}, "measured": ["Measured on ThGe2 (orthorhombic): density 8.64 g/cm³.", "Measured on ThGe2 (phase not stated): density 8.64 g/cm³ (theoretical)."], "structure": {"cell": {"a": 4.013, "b": 16.927, "c": 4.153}, "sites": [["Th", "4i", 0, 0.3633, 0], ["Ge", "2a", 0, 0, 0], ["Ge", "2c", 0.5, 0, 0.5], ["Ge", "4j", 0, 0.2037, 0.5]], "relaxed_in": "r²SCAN", "before_relaxation": {"source": "a calculated one from the Materials Project", "space_group": "Cmmm", "cell": {"a": 4.015, "b": 16.929, "c": 4.148}, "sites": [["Th", "4i", 0, 0.3633, 0], ["Ge", "2a", 0, 0, 0], ["Ge", "2c", 0.5, 0, 0.5], ["Ge", "4j", 0, 0.2036, 0.5]]}}, "notes_on_the_results": {"notes": ["Learned potentials relaxed some other structures of this formula and put them higher, and DFT didn't calculate them, so one may still be lower. The nearest are in space groups Cmcm and I4_1/amd, and are estimated to lie about 30 and 140 meV per atom higher.", "The relaxed crystal is itself among the listed phases, one from the Materials Project, and the Materials Project or the COD lists a sample in its space group.", "No lower state came from starting with parallel spins."]}, "run_times": {"relaxation_and_ground_state": ["Our DFT code, r²SCAN single point, 3 runs (6 atoms): from 7 s (72 k-points, spin-polarised) to 10 s (280 k-points, light settings) on 4 vCPUs, summing to 25 s.", "Our DFT code, r²SCAN single point (6 atoms, 280 k-points, spin-polarised, light settings): 6 s on 16 vCPUs (Intel Xeon).", "Our DFT code, r²SCAN single point (6 atoms, 576 k-points): 3 s on one H100 GPU.", "Our DFT code, r²SCAN relaxation (6 atoms, 270 k-points, 6 steps): 4 s on one H100 GPU.", "Our DFT code, r²SCAN single point with band energies (6 atoms, 320 k-points, bands at 281 k-points): 14 s on 4 vCPUs (AMD EPYC 9R45).", "Our DFT code, r²SCAN single point with density of states (6 atoms, 189 k-points, 1,512-point k-mesh for the density of states): 8 s on 4 vCPUs (AMD EPYC 9R45).", "Our DFT code, r²SCAN+SOC single point with density of states (6 atoms, 189 k-points, 1,512-point k-mesh for the density of states): 13 s on 16 vCPUs (AMD EPYC).", "Together these used 8.2 vCPU-minutes and 6 s of an H100."]}}